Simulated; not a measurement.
{"formula": "Mg8PdIn2", "space_group": "I4/mmm", "property": "Bader charges", "method": {"name": "r²SCAN, with Bader's analysis of the density", "program": "our DFT code", "known_error": "In our tests on over 100 crystals, our DFT code's and VASP's mean charges of an element differed by 0.01 e in the median, and by about 0.3 e at most, in perchlorates, where our DFT code's match a calculation with all the electrons."}, "notes": ["Sites are numbered by element in the order of the structure's list, and are given only where an element's atoms differ by 0.05 e or more.", "A Bader charge is not an oxidation state: in a salt it's usually smaller, and in an alloy it also counts how the atoms share the space.", "Our own script averages the atoms' charges, and gives any maximum of the density on a bond between two like atoms of a non-metal or metalloid to those atoms.", "Electrons between the atoms, as in an electride, count as an atom's unless the density has a maximum there."], "values": {"mean_charges_e": {"Mg": 1.36, "Pd": -4.38, "In": -3.24}, "charges_of_unlike_sites_e": {"Mg1": 1.34, "Mg2": 1.24, "Mg3": 1.42}, "mean_basin_volumes_Å3": {"Mg": 8.8, "Pd": 56.5, "In": 54.9}}, "structure": {"cell": {"a": 4.571, "c": 22.645}, "sites": [["Mg", "4d", 0, 0.5, 0.25], ["Mg", "4e", 0, 0, 0.1532], ["Mg", "8g", 0, 0.5, 0.0639], ["Pd", "2a", 0, 0, 0], ["In", "4e", 0, 0, 0.34]], "relaxed_in": "r²SCAN", "starting_structure": "a calculated one from the Alexandria database"}, "ground_state": {"method": "r²SCAN", "program": "our DFT code", "energy_above_hull_meV_per_atom": 4, "magnetic_order": "none"}, "run_times": {"this_property": ["Our DFT code, r²SCAN single point with Bader charges (11 atoms, 512 k-points): 32 s on 4 vCPUs (AMD EPYC)."]}}